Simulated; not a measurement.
{"formula": "Ca2MgSn", "space_group": "Fm-3m", "property": "plasma frequency and Fermi velocity", "method": {"name": "r²SCAN", "program": "The DFT code and BoltzTraP2 26.3.1", "known_error": "In our tests on 28 metals, its plasma frequencies missed the measured ones by 13% in the median and were mostly too high, most of all in the magnets Fe and FeSn, at 1.7 and 2.6 times the measured."}, "notes": ["BoltzTraP2 interpolated the bands from 2925 irreducible k-points. The sums over the Fermi surface are at 300 K, without spin–orbit coupling. The plasma frequency is Drude's, unscreened. All electrons are taken to have one mean free path λ, which isn't calculated. Correlations that make electrons heavier are left out."], "values": {"plasma_frequency_eV": 3.0, "rms_fermi_velocity_1e5_m_per_s": 4.88, "resistivity_times_mean_free_path_1e-16_ohm_m2": 30.7}, "structure": {"cell": {"a": 7.688}, "sites": [["Ca", "8c", 0.25, 0.25, 0.25], ["Mg", "4a", 0, 0, 0], ["Sn", "4b", 0.5, 0.5, 0.5]], "relaxed_in": "r²SCAN", "starting_structure": "a calculated one from the Alexandria database"}, "ground_state": {"method": "r²SCAN", "program": "dft", "energy_above_hull_meV_per_atom": 106, "magnetic_order": "none"}, "notes_on_the_results": {"notes": ["On their own k-mesh, these sums have 0.41 states per eV and atom at the Fermi level."]}, "run_times": {"this_property": ["r²SCAN single point with band energies, 9 runs (4 atoms, 7×7×7 k-mesh): from 6 s (bands at 35 k-points) to 14 s (bands at 320 k-points) on 4 vCPUs (Intel Xeon), summing to 99 s.", "r²SCAN single point with band energies, 2 runs (4 atoms, 7×7×7 k-mesh): 6 s (bands at 1,059 k-points) and 20 s (bands at 2,925 k-points) on 16 vCPUs.", "BoltzTraP2, band interpolation and Boltzmann transport, 6 runs (4 atoms, 3 bands): from 5 s (72 irreducible k-points) to 2.5 min (2,925 irreducible k-points) on 4 vCPUs (AMD EPYC), summing to 3.4 min.", "Together these used 27 vCPU-minutes."]}}